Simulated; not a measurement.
{"formula": "MnHfTiO6", "space_group": "P4_2nm", "property": "electric field gradients and quadrupole couplings", "method": {"name": "r²SCAN+U (U = 1.7 eV on Mn and 1.4 eV on Ti)", "program": "dft", "known_error": "In our tests on 74 crystals, none a known magnet or with a U, 83 quadrupole couplings lay typically 10% from the measured ones, but small ones can be far off, and in four salts with nearly degenerate d orbitals Fe's Mössbauer splittings were mostly 1.6 to 3 times too large."}, "notes": ["The gradients are for atoms at rest. Vzz is the tensor's principal value of largest size. A coupling is the size of eQVzz/h, for the isotope's tabulated quadrupole moment Q (Stone, IAEA, INDC(NDS)-0833, 2021). A site's number counts its element's sites in the structure's order.", "Spin–orbit coupling is left out, which can move the gradients at and beside Hf. In our tests it moved some heavy elements' by next to nothing, and Bi's in Bi₂Se₃ by over half.", "The gradients are those of the magnetic state, whose order, uneven filling of the orbitals or slight distortion can give a site a gradient or an asymmetry that the structure's symmetry forbids. Where it makes a site's atoms differ, the largest is given. An NQR line leaves out the hyperfine field of that order, which would split it.", "The remaining notes are on the crystal's structure and ground state.", "In our tests on oxides, the gap in r²SCAN with a U missed measured ones by 0.5 eV on average, and was about as often too wide as too narrow.", "r²SCAN+U can choose the wrong magnetic order, or give one to a crystal that really has none."], "structure": {"cell": {"a": 4.616, "c": 9.071}, "sites": [["Mn", "2a", 0, 0, 0], ["Hf", "2a", 0, 0, 0.3322], ["Ti", "2a", 0, 0, 0.666], ["O", "4c", 0.1836, 0.1836, 0.8376], ["O", "4c", 0.1976, 0.1976, 0.1558], ["O", "4c", 0.2052, 0.2052, 0.5078]], "relaxed_in": "r²SCAN+U (U = 1.7 eV on Mn and 1.4 eV on Ti)", "starting_structure": "a calculated one from the Alexandria database"}, "values": {"sites": {"Mn": {"Vzz_1e21_V_per_m2": 1.34, "asymmetry": 0.58, "Vzz_axis": "at right angles to c (towards a neighbouring O)", "isotope": "55Mn", "quadrupole_coupling_size_MHz": 10.7, "highest_NQR_line_MHz": 3.04}, "Hf": {"Vzz_1e21_V_per_m2": 16.4, "asymmetry": 0.72, "isotope": "177Hf", "quadrupole_coupling_size_MHz": 1339, "highest_NQR_line_MHz": 271}, "Ti": {"Vzz_1e21_V_per_m2": -1.99, "asymmetry": 0.69, "isotope": "49Ti", "quadrupole_coupling_size_MHz": 11.9, "highest_NQR_line_MHz": 2.42}, "O1": {"Vzz_1e21_V_per_m2": 5.98, "asymmetry": 0.57, "isotope": "17O", "quadrupole_coupling_size_MHz": 3.7, "highest_NQR_line_MHz": 1.05}, "O2": {"Vzz_1e21_V_per_m2": 7.39, "asymmetry": 0.52, "isotope": "17O", "quadrupole_coupling_size_MHz": 4.58, "highest_NQR_line_MHz": 1.31}, "O3": {"Vzz_1e21_V_per_m2": 7.85, "asymmetry": 0.56, "isotope": "17O", "quadrupole_coupling_size_MHz": 4.86, "highest_NQR_line_MHz": 1.38}}}, "ground_state": {"method": "r²SCAN+U", "program": "dft", "energy_above_hull_meV_per_atom": 58, "magnetic_order": "antiferromagnetic"}, "notes_on_the_results": {"notes": ["By Löwdin's projections, Mn's d orbitals hold 4.92 electrons, and dxy + dx²−y² − (dxz + dyz)/2 − dz² is +0.01, with z along the axis of Vzz. These counts move charge from anions to cations, so they compare only between sites with like neighbours, and to about 0.03 electron. A positive imbalance makes Vzz more positive, but uneven p orbitals, which aren't counted, often outweigh it."]}, "run_times": {"this_property": ["r²SCAN+U single point with electric field gradients (36 atoms, 96 k-points, spin-polarised): 66 s on 16 vCPUs (AMD EPYC).", "r²SCAN+U single point (36 atoms, 96 k-points, spin-polarised): 89 s on 16 vCPUs (AMD EPYC).", "Together these used 41 vCPU-minutes."]}}